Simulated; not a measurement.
{"formula": "BaY2CuO5", "space_group": "Pnma", "property": "the electronic and static permittivities, Born charges and optical vibrations at Γ", "method": {"name": "the dielectric response, starting from the crystal as relaxed in HSEsol", "program": "Our DFT code and perhaps", "run_in": "HSEsol", "as_run": ["Our DFT code calculated the response to a field by perturbation theory in HSEsol, for the relaxed crystal, in its magnetic order and averaged over that order's domains."], "by_quantity": ["birefringence: HSEsol, of the electrons alone, at long wavelengths; in size", "refractive index: HSEsol, of the electrons alone, at long wavelengths"], "in_general": "Perturbation theory gives the electronic permittivity and, except in most magnets, the Born charges. Where it can't take the ground state's functional, another stands in. Harmonic vibrations give the ions' part. Against measurements, r²SCAN's electronic permittivity was typically 5% off (HSE06's 2%), at worst 31% high or 66% low, and the top frequency 3%. Across 120 crystals, r²SCAN's static permittivity was typically 4% off below 20, and 21% above. Our DFT code gives the electrons' response and force constants. A repeat uses VASP. Our own scripts take slopes where runs give only forces or Berry phases, impose symmetry and sum rules, find the modes, and apply Gonze and Lee's formulas."}, "values": {"electronic_permittivity": 4.24, "static_permittivity": null, "refractive_index": 2.059, "birefringence": 0.057, "lowest_optical_vibration_at_Γ_in_cm⁻¹": null, "highest_vibration_at_Γ_without_the_longitudinal_shift_in_cm⁻¹": null, "highest_vibration_at_Γ_with_the_longitudinal_shift_in_cm⁻¹": null}, "structure": {"cell": {"a": 12.033, "b": 5.599, "c": 7.072}, "sites": [["Ba", "4c", 0.0953, 0.25, 0.069], ["Y", "4c", 0.2118, 0.25, 0.6156], ["Y", "4c", 0.426, 0.25, 0.8961], ["Cu", "4c", 0.3399, 0.25, 0.2859], ["O", "4c", 0.4001, 0.25, 0.5803], ["O", "8d", 0.0676, 0.5075, 0.6651], ["O", "8d", 0.2277, 0.0048, 0.3552]], "relaxed_in": "HSEsol", "starting_structure": "a measured one from the Crystallography Open Database"}, "notes_on_the_results": {"notes": ["Our DFT code calculated the response to a field by perturbation theory in HSEsol, for the relaxed crystal, in its magnetic order and averaged over that order's domains.", "Electronic permittivity ε∞, with the ions held: 4.34 along a, 4.28 along b and 4.10 along c, with a mean of 4.24. Well below the gap and above the vibrations, the mean gives a refractive index of 2.059, and the birefringence is 0.057.", "Born charges in e, as means over directions, with their range over an element's sites: Ba +2.79, Y +3.66 to +3.93, Cu +1.73, O −2.59 to −2.36.", "The run for the vibrations at Γ was stopped at our time limit, so neither they nor the static permittivity are given."]}, "run_times": {"this_calculation": ["Our DFT code, HSEsol DFPT Γ-point phonons with their ground state, unfinished (72 atoms, 4 k-points, spin-polarised): 15 h on 32 vCPUs (Intel Xeon).", "Our DFT code, HSEsol single point (72 atoms, 6 k-points, spin-polarised): 8.2 h on 16 vCPUs (Intel Xeon).", "Our DFT code, HSEsol DFPT permittivity and Born charges with their ground state (72 atoms, 6 k-points, spin-polarised): 94 min on 32 vCPUs (AMD EPYC).", "Together these used 661 vCPU-hours."]}}